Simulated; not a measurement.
{"formula": "Y2FeIr4P3", "space_group": "P-4m2", "property": "Mössbauer parameters", "of": {"nucleus": "193Ir"}, "method": {"name": "r²SCAN", "program": "dft", "known_error": "These runs use the DFT code's usual PAW data, as the ground state did."}, "notes": ["The hyperfine field rests on the calculated magnetic order, leaves out its orbital and dipolar parts, which can be as large, and isn't given as a value. It has hardly been tested at this nucleus, and may be several times off.", "Spin–orbit coupling is left out, which can move the gradients at and beside Ir. In our tests it moved some heavy elements' by next to nothing, and Bi's in Bi₂Se₃ by over half.", "The gradients are those of the magnetic state, whose order, uneven filling of the orbitals or slight distortion can give a site a gradient or an asymmetry that the structure's symmetry forbids.", "Where the asymmetry is near 1, the signs and Vzz's axis say little.", "The remaining notes are on the crystal's structure and ground state.", "r²SCAN puts the magnetic metals Cr, Fe and Co too low in energy beside many of their compounds, so one that has been made can seem unstable, most of all where that element is among its competing phases.", "r²SCAN can give a metal moments that are too large, or that the real one lacks, and can choose the wrong order."], "caution": "The crystal's structure or ground state is in some doubt; see the notes after the results.", "values": {"sites": {"Ir1": {"isomer_shift_mm_per_s": -0.79, "quadrupole_splitting_mm_per_s": -1.26, "Vzz_1e21_V_per_m2": -8.17, "asymmetry": 0, "Vzz_axis": "along c", "contact_hyperfine_field_T": null}, "Ir2": {"isomer_shift_mm_per_s": -0.85, "quadrupole_splitting_mm_per_s": -1.11, "Vzz_1e21_V_per_m2": -7.17, "asymmetry": 0, "Vzz_axis": "along c", "contact_hyperfine_field_T": null}, "Ir3": {"isomer_shift_mm_per_s": 0.99, "quadrupole_splitting_mm_per_s": 1.59, "Vzz_1e21_V_per_m2": 9.04, "asymmetry": 0.95, "Vzz_axis": "at right angles to c", "contact_hyperfine_field_T": null}}, "mean_isomer_shift_mm_per_s": 0.08}, "structure": {"cell": {"a": 4.032, "c": 9.87}, "sites": [["Y", "2g", 0, 0.5, 0.2478], ["Fe", "1a", 0, 0, 0], ["Ir", "1c", 0.5, 0.5, 0.5], ["Ir", "1d", 0, 0, 0.5], ["Ir", "2g", 0, 0.5, 0.8674], ["P", "1b", 0.5, 0.5, 0], ["P", "2g", 0, 0.5, 0.638]], "relaxed_in": "r²SCAN", "starting_structure": "a calculated one from the Alexandria database"}, "ground_state": {"method": "r²SCAN", "program": "dft", "energy_above_hull_meV_per_atom": 35, "magnetic_order": "antiferromagnetic", "kind_of_order_is_decided_in_this_method": false}, "notes_on_the_results": {"notes": ["The parameters are for atoms at rest. Velocities are for the γ ray of 73 keV. The splitting has the sign of eQVzz, for the ground level's tabulated quadrupole moment Q of +751 mb (Stone, IAEA, INDC(NDS)-0833, 2021). A site's number counts its element's sites in the structure's order.", "At Ir1 the calculation gives a contact hyperfine field of zero.", "At Ir2 the calculation gives a contact hyperfine field of zero.", "At Ir3 the calculation gives a contact hyperfine field of size 23.9 T.", "By Löwdin's projections in the DFT code, Ir1's d orbitals hold 8.09 electrons, and dxy + dx²−y² − (dxz + dyz)/2 − dz² is −0.19, with z along the axis of Vzz; Ir2's d orbitals hold 8.08 electrons, and dxy + dx²−y² − (dxz + dyz)/2 − dz² is −0.16, with z along the axis of Vzz; Ir3's d orbitals hold 8.10 electrons, and dxy + dx²−y² − (dxz + dyz)/2 − dz² is −0.06, with z along the axis of Vzz. These counts move charge from anions to cations, so they compare only between sites with like neighbours, and to about 0.03 electron. A positive imbalance makes Vzz more positive, but uneven p orbitals, which aren't counted, often outweigh it.", "The isomer shift is against Ir metal, from the density at the nucleus by a straight line that is fitted to the measured shifts of 7 sites. So few sites make the known error itself unsure, and five of them are complex ions, which we calculated in salts of our own choice.", "The remaining notes are on the crystal's structure and ground state.", "The magnetic order is undecided, since the lowest states are too close to rank with confidence."]}, "run_times": {"this_property": ["r²SCAN single point with electric field gradients (20 atoms, 576 k-points, spin-polarised): 2.3 min on 16 vCPUs (Intel Xeon).", "r²SCAN single point with electric field gradients on a coarser k-mesh as a check (20 atoms, 288 k-points, spin-polarised): 4.1 min on 4 vCPUs (Intel Xeon).", "r²SCAN single point (20 atoms, 288 k-points, spin-polarised): 46 s on 16 vCPUs (AMD EPYC).", "Together these used 66 vCPU-minutes."]}}